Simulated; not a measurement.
{"formula": "Ra2LaTaO6", "space_group": "C2/m", "property": "relaxed structure and formation energy", "method": {"name": "r²SCAN", "program": "dft", "known_error": "On oxides and halides in our tests, it missed measured formation enthalpies by 0.07 eV per atom and volumes by 1% on average."}, "notes": ["A learned potential took the relaxation's first steps, and DFT finished it. No distortion of lower symmetry was looked for, except any that an order of spins or orbitals brings, so the crystal may be unstable against one.", "The values with spin–orbit coupling rest on a further run, with no atom moved. All the others leave it out.", "The hull is built from a list of measured and predicted phases of these elements, in the same method. Most of those were relaxed by a learned potential and then loosely by DFT, which in a few left the potential's cell as it was.", "In our tests the cohesive energies of 22 transition metals missed by 0.4 eV per atom on average, and a compound carries its elements' errors in proportion.", "A label such as O1 counts that element's sites, in the structure's order.", "The formation energy is relative to bcc Ra, double hcp La, bcc Ta and O₂ molecules.", "Nearly all the compounds of Ra from which the hull is built are copies of like elements' compounds, so a missing competing phase is likelier than usual.", "Radium has no stable isotope, so this crystal is radioactive.", "In a wide-gap oxide of Ti, V, Nb, Ta, Mo or W, the gap in r²SCAN is typically 0 to 15% below the measured edge of absorption, by our tests."], "caution": "Some of these results are doubtful; see the notes after them.", "values": {"formation_energy_eV_per_atom": -3.32, "energy_above_hull_meV_per_atom": 0, "cohesive_energy_eV_per_atom": 6.51, "band_gap_eV": 4.03, "gap_is_direct": false, "least_direct_gap_eV": 4.08, "density_g_per_cm3": 8.6, "volume_Å3_per_atom": 16.76, "magnetic_order": "none", "formation_energy_with_spin_orbit_eV_per_atom": -3.317, "band_gap_with_spin_orbit_eV": 4.02, "least_direct_gap_with_spin_orbit_eV": 4.08, "dimensions_of_bonding": 3, "is_polar": false, "nearest_neighbours_Å": {"Ta–O": 2.0, "La–O": 2.39, "Ra–O": 2.87}, "neighbours": {"Ra": "12 O at 2.87 to 3.35 Å [RaO₁₂ cuboctahedron]", "La": "6 O at 2.39 Å [LaO₆ octahedron]", "Ta": "6 O at 2.00 Å [TaO₆ octahedron]", "O1": "1 Ta at 2.00 Å, 1 La at 2.39 Å and 4 Ra (1 at 2.87, 2 at 3.11 and 1 at 3.35 Å)", "O2": "1 Ta at 2.00 Å, 1 La at 2.39 Å and 4 Ra at 2.96 to 3.25 Å"}, "shortest_distances_of_other_pairs_Å": {"Ra–Ta": 3.78, "Ra–La": 3.79}, "lowest_mixture_of_other_formulas": [{"formula": "Ra4Ta2O9", "space_group": "P6_3/m", "share_of_atoms": 0.75, "formation_energy_eV_per_atom": -3.137, "structure_is_by_analogy": true}, {"formula": "La2O3", "space_group": "P-3m1", "share_of_atoms": 0.25, "formation_energy_eV_per_atom": -3.683, "structure_is_from": "the Materials Project"}], "energy_above_that_mixture_meV_per_atom": -46}, "structure": {"cell": {"a": 10.705, "b": 6.178, "c": 6.212, "beta": 125.33}, "sites": [["Ra", "4i", 0.2493, 0, 0.7479], ["La", "2a", 0, 0, 0], ["Ta", "2d", 0, 0.5, 0.5], ["O", "4i", 0.2725, 0, 0.2321], ["O", "8j", 0.021, 0.271, 0.2943]], "relaxed_in": "r²SCAN", "before_relaxation": {"source": "a guess, made by putting other elements into another crystal's structure, with its cell estimated from like compounds, by learned potentials and a fit to DFT's volumes", "space_group": "C2/m", "cell": {"a": 10.673, "b": 6.169, "c": 6.232, "beta": 125.14}, "sites": [["Ra", "4i", 0.2489, 0, 0.7472], ["La", "2a", 0, 0, 0], ["Ta", "2d", 0, 0.5, 0.5], ["O", "4i", 0.2726, 0, 0.2305], ["O", "8j", 0.0231, 0.2704, 0.2972]]}}, "notes_on_the_results": {"notes": ["Through its 12 O, Ra shares faces with 6 Ra, 4 La and 4 Ta, and corners with 12 Ra. Through its 6 O, La shares faces with 8 Ra, and corners with 6 Ta. Through its 6 O, Ta shares faces with 8 Ra, and corners with 6 La.", "Another structure of this formula, one built by analogy with a form of Ba₂LaTaO₆, in space group R-3, is level with the crystal, and has nearly the same volume.", "The relaxed crystal is itself among the listed phases, one built by analogy with a form of Ba₂LaTaO₆.", "No moments survive from a start with parallel spins.", "The band gap is indirect, from a point near k = (0.62, 0.37, −0.57) to the zone-boundary point k = (1, 0, 0). The least direct gap lies at the zone-boundary point k = (1, 0, 0). Here k is in the reciprocal axes of the conventional cell."]}, "run_times": {"relaxation_and_ground_state": ["The learned potential PET-MAD, first guess at the structure, which DFT may not use (10 atoms): 16 s on 4 vCPUs (AMD EPYC).", "r²SCAN single point, 3 runs (10 atoms): from 14 s (48 k-points) to 56 s (60 k-points, spin-polarised) on 4 vCPUs (Intel Xeon), summing to 1.7 min.", "r²SCAN relaxation (10 atoms, 60 k-points, 6 steps): 65 s on 4 vCPUs (Intel Xeon).", "r²SCAN single point with band energies, 3 runs (10 atoms, 60 k-points): from 16 s (bands at 15 k-points) to 41 s (bands at 117 k-points) on 4 vCPUs (Intel Xeon), summing to 88 s.", "r²SCAN+SOC single point with band energies (10 atoms, 48 k-points, bands at 12 k-points): 18 s on 16 vCPUs (AMD EPYC).", "Together these used 23 vCPU-minutes."]}}